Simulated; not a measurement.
{"formula": "NiSi2", "space_group": "Fm-3m", "property": "relaxed structure and formation energy", "method": {"name": "r²SCAN", "program": "dft", "known_error": "On alloys and other crystals with few anions or none in our tests, it missed measured formation enthalpies by 0.05 eV per atom and volumes by 1.5% on average."}, "notes": ["A learned potential took the relaxation's first steps, and DFT finished it. No distortion of lower symmetry was looked for, except any that an order of spins or orbitals brings, so the crystal may be unstable against one.", "The hull is built from a list of measured and predicted phases of these elements, in the same method. Most of those were relaxed by a learned potential and then loosely by DFT, which in a few left the potential's cell as it was.", "In our tests the cohesive energies of 22 transition metals missed by 0.4 eV per atom on average, and a compound carries its elements' errors in proportion.", "The states at the Fermi level are averaged over about 0.1 eV.", "The formation energy is relative to ferromagnetic fcc Ni and diamond Si.", "Our list of phases has no other structure of this formula, so none was compared."], "values": {"formation_energy_eV_per_atom": -0.352, "energy_above_hull_meV_per_atom": 0, "cohesive_energy_eV_per_atom": 5.01, "band_gap_eV": 0.0, "states_at_fermi_level_per_eV_per_atom": 0.27, "unenhanced_sommerfeld_coefficient_mJ_per_K2_per_mol_of_atoms": 0.63, "density_g_per_cm3": 4.89, "volume_Å3_per_atom": 13.01, "magnetic_order": "none", "dimensions_of_bonding": 3, "is_polar": false, "nearest_neighbours_Å": {"Ni–Si": 2.33}, "neighbours": {"Ni": "8 Si at 2.33 Å [cube]", "Si": "4 Ni at 2.33 Å and 6 Si at 2.69 Å"}, "shortest_distances_of_other_pairs_Å": {"Ni–Ni": 3.81}, "lowest_mixture_of_other_formulas": [{"formula": "Ni2Si3", "space_group": "P6_3/mmc", "share_of_atoms": 0.833, "formation_energy_eV_per_atom": -0.385, "structure_is_by_analogy": true}, {"formula": "Si", "share_of_atoms": 0.167}], "energy_above_that_mixture_meV_per_atom": -30}, "measured": ["Measured at an unlisted temperature: a = 5.406 Å (Beck et al., Kristall und Technik 8, 1125, 1973; COD 1537763). The relaxed volume is 1.2% smaller.", "The measured enthalpy of formation is −0.303 eV per atom, taken here to be of the form with space group Fm-3m (quoted by Connétable and Thomas, Journal of Alloys and Compounds, 2011).", "The measured plasma energy is 4.6 eV (quoted by Blaber et al., arXiv:1001.4867, 2010).", "The measured work function is 5.07 eV, on the (111) face, by photoemission, on an epitaxial film (Nishimura et al., 2006).", "A measured enthalpy of formation is usually for about 298 K, and from the elements in their standard states. It includes zero-point motion and the heat that the compound and its elements take up from 0 K, which a calculated formation energy leaves out.", "Measured: density 4.83 g/cm³.", "Measured: density 4.83 g/cm³ (cubic, 298 K).", "Measured: density 4.859 g/cm³ (C1, X-ray).", "Measured: formation enthalpy -86.5 kJ/mol (298 K).", "Measured: formation enthalpy -94.2 kJ/mol (298 K).", "Measured: formation enthalpy -20.7 kcal/mol (CaF2 type).", "Measured: volume 13.17 Å³/atom (diffraction)."], "structure": {"cell": {"a": 5.384}, "sites": [["Ni", "4a", 0, 0, 0], ["Si", "8c", 0.25, 0.25, 0.25]], "relaxed_in": "r²SCAN", "before_relaxation": {"source": "a measured one from the Crystallography Open Database", "space_group": "Fm-3m", "cell": {"a": 5.406}, "sites": [["Ni", "4a", 0, 0, 0], ["Si", "8c", 0.25, 0.25, 0.25]]}}, "notes_on_the_results": {"notes": ["The relaxed crystal is itself among the listed phases, one from the Materials Project, and the Materials Project or the COD lists a sample in its space group.", "No lower state came from starting with parallel spins."]}, "run_times": {"relaxation_and_ground_state": ["r²SCAN single point, 4 runs (3 atoms): from 3 s (9×9×9 k-mesh, light settings) to 11 s (9×9×9 k-mesh, spin-polarised, light settings) on 4 vCPUs (Intel Xeon), summing to 25 s.", "r²SCAN relaxation, 2 runs (3 atoms): 7 s (1,024 k-points, 5 steps) and 27 s (5,488 k-points, 4 steps) on 4 vCPUs.", "r²SCAN single point with band energies (3 atoms, 10×10×10 k-mesh, bands at 177 k-points): 3 s on 4 vCPUs (AMD EPYC).", "Together these used 4.1 vCPU-minutes."]}}